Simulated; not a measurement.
{"step": "IrF6* → IrF5* + F*", "covered_by": "Si*, 8 in the cell, or 7.8 a nm²", "face": "Ir(111)", "about": "Part of a network of reactions for the thermal atomic layer deposition of Ir on itself. The slab was cut from the crystal at rev-vdW-DF2's lattice (a = 3.859 Å), and is 11.1 Å thick, with its lowest 67% of atoms held. In rev-vdW-DF2's tests of this slab with Cl, CO and an adatom, a finer k-mesh than the energies' moved an energy of adsorption by up to 0.02 eV (1.0%), a wider cell (where the site was the same) by 0.05 eV (2.3%), and more held layers by 0.06 eV (2.9%), where the percentages are of those energies' mean size.", "method": "Plane-wave PAW DFT in our DFT code. rev-vdW-DF2 made the structures and vibrations, from starts that learned potentials proposed, and r²SCAN+rVV10, optB88-vdW and RPBE are single points on those structures. optB88-vdW is close kin to rev-vdW-DF2, so their agreement shows little. RPBE has no dispersion, so it binds large fragments too weakly, to the slab and to each other. A star marks what is adsorbed. Energies are electronic, with no zero-point energy unless they say so. PET-MAD ran with D3 dispersion. The slab is Ir96, with its lowest 64 atoms held, in a cell of 1.03 nm² by 30 Å, with a dipole correction. Its k-mesh is 2×2 shifted for structures and 3×3 shifted for energies, which are extrapolated from a Gaussian smearing of 0.2 eV. Each energy had a search for lower electronic states. rev-vdW-DF2's also tested for a magnet, and the other methods have spin only where it found one. In a bond or a structure the slab's atoms are marked (s) and the layer's (l), and z is from the slab's highest atom under the layer alone. Atoms count as bonded within 1.22 times the sum of their covalent radii plus 0.1 Å, and hollows of different stacking aren't told apart. Wavenumbers are with the slab held still, so by the reduced mass the stretch of a bond to one of its atoms is too low, by up to about half where that atom is much the lighter. The layer is held still too, so the stretch of a heavy atom's bond to one of its light atoms can be several times too low. The layer serves as the surface. Its atoms stay near their places in the lowest arrangement found in which all touch the slab, and none of the slab's moves by over about 1.8 Å. Each energy is taken against that layer alone. Whatever the equation names is added to the whole layer. Whether such a layer would form, or last at a process's temperature, isn't tested here. Each reactant and product is at its lowest found, in a cell of its own with the whole layer.", "the_layer_alone_in_rev-vdW-DF2": {"copies_by_their_bonds": {"Si to 3 Ir": 8}, "contacts_of_bonding_length_between_copies": {"Si–Si": 8}}, "search": "The learned potential PET-MAD began 18 scans and 40 guesses with the bonds half made, and refined the lowest. DFT tried 3 of its lowest paths, and a lower one may exist. Moves between sites are taken to be faster than the step.", "known_errors": ["Against 15 barriers of small molecules on Ru, Rh, Ir and NiAl, derived from measurements (three are those of functionals that match molecular beams, one of them RPBE), the mean absolute error was 0.41 eV (46% of the mean size) in rev-vdW-DF2, 0.50 (55%) in r²SCAN+rVV10, 0.35 (39%) in optB88-vdW and 0.16 (18%) in RPBE. On average rev-vdW-DF2 put the 7 from the gas 0.56 eV (77%) too low, the 5 splittings on the surface 0.29 eV (31%) too low and the 3 recombinations 0.28 eV (22%) too high. In rev-vdW-DF2, 29 differences between them of over 0.2 eV (0.87 on average) were 58% off, and 86% had the right sign. So rev-vdW-DF2 missed our pass mark (0.2 eV and 25%, with differences under 50% off and 85% right in sign). RPBE met it. Trends between faces are barely tested. No measured case had a halogen, a precursor or a large ligand, or was on Mo or a silicide.", "In all 26 whole reactions that were checked against tabulated enthalpies (of metal halides, carbonyls and RuO₄), all four methods put the way from the gaseous precursor to the film too far uphill, by a mean 1.6 to 1.9 eV a molecule (47% to 57% of the mean size). Their spread doesn't show this error, and how it's shared among the steps is unknown.", "That check is of clean faces. Among spectators only two values were checked, water's binding among O on Ru and CO's barrier to burning among O on Rh (with 0.44 of a layer, against the measured 0.5), and the mean absolute error was 0.18 eV (20% of the mean size) in rev-vdW-DF2, 0.33 (37%) in r²SCAN+rVV10, 0.18 (21%) in optB88-vdW and 0.27 (30%) in RPBE. These are too few for a pass.", "A lower arrangement may exist. A fragment that is no step's reactant has seldom had such a start.", "Of 161 random states and tops on covered faces, a search twice as long from another seed found one lower by over 0.1 eV for 29 (18%), by 1.12 eV at most, and only a higher one for 25. It found one for 1 of the 2 that had none.", "In 14 random cases with no spin in the narrower cells, VASP's r²SCAN+rVV10 gave the saddles' heights over their two ends within 0.008 eV of this program's on average (1.0% of their mean size), and 0.04 eV at worst."], "outcome": "The top is a saddle that was converged on DFT's forces, with a negative curvature along its mode. DFT relaxations from its two sides gave the structures before and after it. Those could stop at 0.05 eV/Å, so either may be a shelf and no true minimum.", "top_above_the_reactants_eV": {"covered": {"rev-vdW-DF2": 0.0, "r²SCAN+rVV10": 0.01, "optB88-vdW": -0.01, "RPBE": 0.0, "range": "0.02 eV, of values near zero (0.02 eV without RPBE)"}, "clean": {"rev-vdW-DF2": 0.17, "r²SCAN+rVV10": 0.16, "optB88-vdW": 0.18, "RPBE": 0.47}}, "top_above_the_free_molecule_eV": {"covered": {"rev-vdW-DF2": -4.49, "r²SCAN+rVV10": -5.12, "optB88-vdW": -4.72, "RPBE": -3.51, "range": "1.61 eV, 36% of their mean size (0.63 eV without RPBE)", "signs": "agree"}, "clean": {"rev-vdW-DF2": -2.17, "r²SCAN+rVV10": -2.75, "optB88-vdW": -2.34, "RPBE": -0.74}}, "rise_of_the_top_from_the_clean_face_eV": {"rev-vdW-DF2": -2.32, "r²SCAN+rVV10": -2.37, "optB88-vdW": -2.38, "RPBE": -2.77, "range": "0.45 eV, 18% of their mean size (0.06 eV without RPBE)", "signs": "agree"}, "rates": {"about": "By transition-state theory, at kT/h over the highest in free energy of the top and the two sides, with no tunnelling, diffusion or count of equivalent paths. Where two fragments meet, a constant is per site, and is to be multiplied by both coverages. The adsorbate's atoms vibrate harmonically on a rigid slab, with imaginary modes and those under 50 cm⁻¹ raised to that, which understates the entropy of what is loosely bound. They leave out the layer's own vibrations and the entropy of its arrangements. The products apart have no energy here, so no rise to them is counted.", "°C": [200, 300, 400], "forward": {"rev-vdW-DF2_zero_point_change_to_the_top_eV": -0.01, "rev-vdW-DF2_prefactor_over_the_top_at_300_°C_per_s": "3.2e+12", "log10_rate_constant_per_s": {"rev-vdW-DF2": [12.5, 12.5, 12.6], "r²SCAN+rVV10": [12.5, 12.5, 12.5], "optB88-vdW": [12.6, 12.6, 12.6], "RPBE": [12.6, 12.6, 12.6], "range": [0.1, 0.1, 0.1], "range_without_RPBE": [0.1, 0.1, 0.1]}}, "from_the_gas": {"about": "Of an ideal gas that is trapped at every collision, and then either leaves or takes this step, on 15 sites a nm².", "collisions_per_site_and_s_at_10_Pa": [4600.0, 4200.0, 3900.0], "log10_chance_per_collision": {"rev-vdW-DF2": [0.0, 0.0, 0.0], "r²SCAN+rVV10": [0.0, 0.0, 0.0], "optB88-vdW": [0.0, 0.0, 0.0], "RPBE": [0.0, 0.0, 0.0], "range": [0.0, 0.0, 0.0], "range_without_RPBE": [0.0, 0.0, 0.0]}}}, "in_rev-vdW-DF2": {"apart": {"IrF6*": "Ir to 1 Si; F to 1 Si (×3)"}, "along_the_path": {"before": {"eV_against_the_top_on_the_structures_mesh": 0.0, "parting_Ir1–F6_Å": 2.27, "bonded": "Ir to 1 Si; F to 1 Si (×3)"}, "top": {"eV_against_the_top_on_the_structures_mesh": 0.0, "parting_Ir1–F6_Å": 2.41, "bonded": "Ir to 1 Si; F to 1 Si (×3)"}, "after": {"eV_against_the_top_on_the_structures_mesh": -2.95, "parting_Ir1–F6_Å": 3.69, "bonded": "Ir to 1 Si; F to 1 Si (×4)"}}, "at_the_top": {"bonds_to_the_slab_Å": {"Ir1–Si(l)": [2.55], "F2–Si(l)": [1.63], "F4–Si(l)": [1.74], "F6–Si(l)": [1.68]}, "own_bonds_Å": {"Ir1–F2": 2.31, "Ir1–F3": 1.89, "Ir1–F4": 2.21, "Ir1–F5": 1.89, "Ir1–F7": 1.88}, "bader_charge_e": -2.5, "bader_charges_e": {"Ir1": 1.49, "F2": -0.83, "F3": -0.52, "F4": -0.8, "F5": -0.51, "F6": -0.83, "F7": -0.5}, "work_function_eV": {"the_layer_alone": 5.23, "with_it": 6.55}, "wavenumbers_cm-1": "61i 29 45 64 71 117 135 145 164 180 207 217 223 272 317 454 529 592 624 626 640", "structure_Å": "Ir1 0.00 0.00 4.32; F2 1.56 1.37 3.30; F3 -0.16 1.65 5.23; F4 -0.26 -1.80 3.08; F5 1.68 -0.62 4.92; F6 -2.06 0.00 3.07; F7 -1.20 -1.01 5.35; Si(l) -0.90 -0.60 2.01; Si(l) 1.52 1.46 1.67"}}, "notes": ["IrF6* is bound differently on the clean face (F to 1 Ir (×3)), so the two faces' values are of unlike states.", "Past the top further bonds part, to give IrF4* + 2 F*, so the path doesn't end at the equation's products."], "doubts": ["Some of these results are doubtful; see the notes after them."], "notes_on_the_results": {"doubts": ["IrF6* moves an atom of the slab or the layer by 0.83 Å, so it doesn't simply lie on the face as that was cut.", "In rev-vdW-DF2 2 of 5 starts of IrF6* didn't stay as they were. The lowest of those became IrF4* + 2 F*, 3.58 eV below the given state, which may be short-lived.", "On PET-MAD 77 of 112 starts of IrF6* broke up, so it may split as it lands. Its state is only the lowest that stayed whole.", "The top moves an atom of the slab or the layer by 0.87 Å, so it doesn't simply lie on the face as that was cut."]}, "run_times": ["a search for a fragment's layers with the learned potential PET-MAD (114 atoms): 1,962 s on 16 vCPUs (AMD EPYC).", "anneals by molecular dynamics, and relaxations with a learned potential, and not DFT (104 atoms): 110 s on one shared H100.", "relaxations with a learned potential, and not DFT (104 atoms): 1 s on one shared H100.", "rev-vdW-DF2 relaxation of a slab in our DFT code, 5 runs (104 atoms): 64 to 406 s each on 16 vCPUs (AMD EPYC, Intel Xeon).", "rev-vdW-DF2 single point on a slab in our DFT code, with a search for lower electronic states, 4 runs (104 to 111 atoms): 35 to 1,489 s each on 16 vCPUs (AMD EPYC, Intel Xeon).", "a search for a fragment's poses with the learned potential PET-MAD (111 atoms): 3,160 s on 16 vCPUs (Intel Xeon).", "a search for a step's saddles with the learned potential PET-MAD (111 atoms): 1,669 s on 16 vCPUs (AMD EPYC).", "rev-vdW-DF2 search for a saddle and its ends in our DFT code, with the learned potential PET-MAD choosing the steps (111 atoms): 2,417 s on 16 vCPUs (AMD EPYC).", "r²SCAN+rVV10 single point on a slab in our DFT code, with a search for lower electronic states, 2 runs (104 to 111 atoms): 284 to 1,343 s each on 16 vCPUs (AMD EPYC, Intel Xeon).", "optB88-vdW single point on a slab in our DFT code, with a search for lower electronic states, 2 runs (104 to 111 atoms): 68 to 83 s each on 16 vCPUs (AMD EPYC).", "RPBE single point on a slab in our DFT code, with a search for lower electronic states, 2 runs (104 to 111 atoms): 51 to 68 s each on 16 vCPUs (AMD EPYC).", "rev-vdW-DF2 force constants of an adsorbate by finite differences in our DFT code, 2 runs (111 atoms): 623 to 699 s each on 16 vCPUs (AMD EPYC, Intel Xeon)."]}